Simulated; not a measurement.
{"formula": "K2LiSbBr6", "space_group": "R-3", "property": "band gap", "method": {"name": "HSE06, without phonons or spin–orbit coupling, but for the values that name the coupling", "program": "dft", "known_error": "In our tests on 31 oxides and halides of Zn, Cd, Ga, In, Ge, Sn or Sb, HSE06's gap was nearly always narrower than the measured one, by 0.55 eV on average."}, "notes": ["The change that spin–orbit coupling makes to the gap is from HSE06 made self-consistent with it.", "Coordinates of k are in the reciprocal axes of the conventional cell."], "values": {"band_gap_eV": 3.37, "gap_type": "indirect", "valence_top_at": "zone-boundary point k = (0, 0.5, 1)", "conduction_bottom_at": "zone-boundary point k = (0.5, 0, 0.5)", "least_direct_gap_eV": 3.56, "least_direct_gap_at": "zone-boundary point k = (0, 0, 1.5)", "band_gap_with_spin_orbit_eV": 3.18, "least_direct_gap_with_spin_orbit_eV": 3.47}, "structure": {"cell": {"a": 7.693, "c": 18.144}, "sites": [["K", "6c", 0, 0, 0.2382], ["Li", "3a", 0, 0, 0], ["Sb", "3b", 0, 0, 0.5], ["Br", "18f", 0.0042, 0.423, 0.7481]], "relaxed_in": "r²SCAN+rVV10", "starting_structure": "a calculated one from the Alexandria database"}, "ground_state": {"method": "r²SCAN+rVV10", "program": "dft", "energy_above_hull_meV_per_atom": 30, "band_gap_eV": 2.95, "band_gap_with_spin_orbit_eV": 2.76, "magnetic_order": "none"}, "notes_on_the_results": {"notes": ["The remaining notes are on the crystal's structure and ground state.", "The crystal's relaxation began in space group R3 with 10 atoms in the primitive cell, and ended within 0.03 Å of the higher symmetry of space group R-3."]}, "run_times": {"this_property": ["HSE06 single point with band energies, 2 runs (10 atoms): 16 s (3×3×3 k-mesh, bands at 3 k-points) and 25 s (16 k-points, bands at 2 k-points) on 16 vCPUs.", "HSE06+SOC single point with band energies (10 atoms, 16 k-points, bands at 2 k-points): 4.7 min on 16 vCPUs (Intel Xeon).", "Together these used 86 vCPU-minutes."]}}